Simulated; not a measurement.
{"material": "amorphous Hf₀.₆Zr₀.₄O₂ on SiGe₃", "family": "amorphous insulators on silicon, germanium and other cubic channels", "design": {"channel": "SiGe3", "host": "Hf", "guest": "Zr", "share": 0.4, "nitrogen": 0}, "what": "one periodic stack of amorphous Hf₀.₆Zr₀.₄O₂ and SiGe₃(001), with two interfaces", "formula": "Hf24Zr16Ge64O96Si24", "method": "A stack is periodic, with two abrupt interfaces on SiGe₃(001), and has no native oxide, interlayer, hydrogen or fixed charge. The insulator has just enough extra anions to take the electrons of the faces' cut bonds. The channel is an unstrained, ordered cell of eight atoms, and not a random alloy. The insulator was melted and quenched between the faces by the learned potential PET-MAD, with every mass set to 25 u, under restraints that keep the channel whole, its back bonds free of anions, the anions apart and the film unpolarised. Then r²SCAN relaxed it for up to about eight steps at one k-point, with the channel's inner planes held, and lined up the two sides by the potentials at their atoms. The insulator's edges are medians over 6 cells of the glass alone, which PET-MAD quenched and r²SCAN relaxed. They are from PBE0 with 1/ε∞ of exact exchange, in one snapshot of PET-MAD's zero-point and 300 K vibrations. The channel's edges are HSE06's at r²SCAN's lattice, with the valence edge raised as spin–orbit coupling raises r²SCAN's. The code is our DFT code, but for the channel's lattice and spin–orbit shift and the glass's ε∞, which are VASP's.", "check_against_measurements": {"summary": "This method failed its check, against internal photoemission from one group on 12 channels and photoemission from seven groups on silicon. Between channels, a change in the insulator's conduction edge over the channel's valence edge was 0.68 eV off (root mean square), where 0.5 was allowed and predicting no change gives 0.70. A change of insulator was 0.69 eV off for electrons, against 0.64, and 0.87 for holes, against 0.92. Without silica, both were about twice as far off as predicting no change. Against internal photoemission, the conduction edges of insulators other than silica lay 0.5 eV too low on silicon, on average, and 0.5 eV too high on germanium. Barriers for holes were 0.7 eV too high on average, and Al₂O₃'s and HfO₂'s on silicon 0.9 to 2.3 eV too high. Nine of the alloy channels weren't compared, SiGe among them. The channel's gap, which the barrier for electrons subtracts, is unchecked, as are the density, the permittivity and the bonds.", "properties": {}}, "caveats": ["The potential feels no long-range field, and it sets where the ions near the interface end up, and so the interface's dipole. Melting eight pairs again in r²SCAN moved their mean barriers by up to 0.7 eV, and the standard errors leave that out.", "A stack has a gap if r²SCAN gives it over 0.3 eV at its one k-point. The others are averaged in, and the mean is unsound if they are the majority.", "By our own rule, a cell is partly crystallised if its cations' strongest Bragg peak is over half a perfect crystal's. Glassy ones have 0.15 to 0.4 of it, and some lie between.", "The hybrid's gaps of these glasses can miss those of real films by about 2 eV either way. Silica's is 9.9 eV against a measured 8.9 (Afanas'ev and Stesmans, 2000)."], "this_stack": {"electron_barrier_ev": 2.16, "hole_barrier_ev": 2.819, "r2scan_gap_at_one_k_point_ev": 0.543}, "mean_of_all_stacks": {"electron_barrier_ev": 2.026, "hole_barrier_ev": 2.954, "percent_with_a_gap": 100.0}, "partly_crystallised": false, "strongest_bragg_peak_of_the_cations": 0.268, "mean_atom_of_the_channel_faces": {"bonds_to_insulator_anions": 2.0, "bonds_to_insulator_cations": 0.0, "bonds_along_the_face": 0.125, "share_with_under_four_bonds": 0.0}, "largest_force_left_ev_angstrom": 0.076, "quench_ps": 13.8, "structure_from_learned_potential": {"lattice_angstrom": [[11.229, 0.0, 0.0], [0.0, 11.229, 0.0], [0.0, 0.0, 31.008]], "sites_fractional": [["Ge", 0.0255, 0.029, 0.4568], ["Ge", 0.2562, 0.2258, 0.4627], ["Ge", 0.9666, 0.4686, 0.4503], ["Ge", 0.2768, 0.8174, 0.4518], ["Ge", 0.4523, 0.9534, 0.4433], ["Ge", 0.7504, 0.2643, 0.4456], ["Ge", 0.5204, 0.5365, 0.4542], ["Ge", 0.7307, 0.7462, 0.4467], ["Ge", 0.3698, 0.1246, 0.4044], ["Ge", 0.3613, 0.6346, 0.4124], ["Ge", 0.8762, 0.1249, 0.4071], ["Ge", 0.8696, 0.6218, 0.4051], ["Si", 0.1285, 0.3667, 0.4109], ["Si", 0.1217, 0.8882, 0.4059], ["Si", 0.6197, 0.39, 0.4053], ["Si", 0.6159, 0.8759, 0.4018], ["Si", 0.2457, 0.0019, 0.3605], ["Si", 0.2441, 0.498, 0.3662], ["Si", 0.7494, 0.999, 0.363], ["Si", 0.7472, 0.5008, 0.3605], ["Ge", 0.0038, 0.2527, 0.3628], ["Ge", 0.0011, 0.7518, 0.3637], ["Ge", 0.5007, 0.2543, 0.3631], ["Ge", 0.4936, 0.7446, 0.3615], ["Ge", 0.1264, 0.1236, 0.3169], ["Ge", 0.3736, 0.3764, 0.3169], ["Ge", 0.1264, 0.6236, 0.3169], ["Ge", 0.3736, 0.8764, 0.3169], ["Ge", 0.6264, 0.1236, 0.3169], ["Ge", 0.8736, 0.3764, 0.3169], ["Ge", 0.6264, 0.6236, 0.3169], ["Ge", 0.8736, 0.8764, 0.3169], ["Ge", 0.0014, 0.9986, 0.2706], ["Ge", 0.2486, 0.2514, 0.2706], ["Ge", 0.0014, 0.4986, 0.2706], ["Ge", 0.2486, 0.7514, 0.2706], ["Ge", 0.5014, 0.9986, 0.2706], ["Ge", 0.7486, 0.2514, 0.2706], ["Ge", 0.5014, 0.4986, 0.2706], ["Ge", 0.7486, 0.7514, 0.2706], ["Ge", 0.3736, 0.1236, 0.2253], ["Ge", 0.3736, 0.6236, 0.2253], ["Ge", 0.8736, 0.1236, 0.2253], ["Ge", 0.8736, 0.6236, 0.2253], ["Si", 0.1264, 0.3764, 0.2253], ["Si", 0.1264, 0.8764, 0.2253], ["Si", 0.6264, 0.3764, 0.2253], ["Si", 0.6264, 0.8764, 0.2253], ["Si", 0.2486, 0.9986, 0.1811], ["Si", 0.2486, 0.4986, 0.1811], ["Si", 0.7486, 0.9986, 0.1811], ["Si", 0.7486, 0.4986, 0.1811], ["Ge", 0.0014, 0.2514, 0.1811], ["Ge", 0.0014, 0.7514, 0.1811], ["Ge", 0.5014, 0.2514, 0.1811], ["Ge", 0.5014, 0.7514, 0.1811], ["Ge", 0.1264, 0.1236, 0.1358], ["Ge", 0.3736, 0.3764, 0.1358], ["Ge", 0.1264, 0.6236, 0.1358], ["Ge", 0.3736, 0.8764, 0.1358], ["Ge", 0.6264, 0.1236, 0.1358], ["Ge", 0.8736, 0.3764, 0.1358], ["Ge", 0.6264, 0.6236, 0.1358], ["Ge", 0.8736, 0.8764, 0.1358], ["Ge", 0.0079, 0.9972, 0.0847], ["Ge", 0.2479, 0.2493, 0.0878], ["Ge", 0.0092, 0.4952, 0.0901], ["Ge", 0.2514, 0.7474, 0.0877], ["Ge", 0.5066, 0.999, 0.0879], ["Ge", 0.7485, 0.2464, 0.0846], ["Ge", 0.5087, 0.4917, 0.0877], ["Ge", 0.7556, 0.7462, 0.0901], ["Ge", 0.3714, 0.1161, 0.0417], ["Ge", 0.3817, 0.6175, 0.0439], ["Ge", 0.8801, 0.1222, 0.0366], ["Ge", 0.8758, 0.6124, 0.0455], ["Si", 0.1436, 0.3916, 0.0435], ["Si", 0.1425, 0.8739, 0.0376], ["Si", 0.6272, 0.3732, 0.0361], ["Si", 0.6479, 0.8806, 0.0456], ["Si", 0.3014, 0.9622, 0.9932], ["Si", 0.3065, 0.4945, 0.9841], ["Si", 0.7742, 0.9729, 0.9935], ["Si", 0.7815, 0.4773, 0.9959], ["Ge", 0.9997, 0.282, 0.9997], ["Ge", 0.9887, 0.7551, 0.9999], ["Ge", 0.4695, 0.2559, 0.9914], ["Ge", 0.5223, 0.7557, 0.0035], ["O", 0.6071, 0.2987, 0.7135], ["O", 0.1884, 0.049, 0.8438], ["O", 0.9947, 0.5013, 0.5916], ["Hf", 0.0183, 0.1113, 0.8527], ["Zr", 0.7309, 0.1806, 0.6885], ["O", 0.8057, 0.7635, 0.883], ["O", 0.5993, 0.8176, 0.8], ["O", 0.6217, 0.5549, 0.7104], ["O", 0.4429, 0.9688, 0.7631], ["O", 0.399, 0.6706, 0.6589], ["O", 0.1486, 0.115, 0.4774], ["Hf", 0.367, 0.8484, 0.6413], ["O", 0.8536, 0.7261, 0.5654], ["O", 0.2208, 0.8548, 0.503], ["Zr", 0.91, 0.7868, 0.6296], ["Zr", 0.8742, 0.5506, 0.5514], ["Zr", 0.2699, 0.0041, 0.7272], ["O", 0.7918, 0.6778, 0.7558], ["Zr", 0.5962, 0.6691, 0.659], ["O", 0.6982, 0.1724, 0.6232], ["O", 0.2989, 0.8426, 0.8388], ["O", 0.0225, 0.6709, 0.6589], ["O", 0.099, 0.6197, 0.8324], ["O", 0.6694, 0.2468, 0.831], ["Zr", 0.6374, 0.9981, 0.615], ["O", 0.3526, 0.0261, 0.6657], ["Hf", 0.8452, 0.903, 0.5434], ["O", 0.5438, 0.5058, 0.6269], ["O", 0.2149, 0.519, 0.6607], ["O", 0.2966, 0.2769, 0.6815], ["Zr", 0.7658, 0.4437, 0.715], ["O", 0.3883, 0.1988, 0.5011], ["O", 0.7974, 0.9202, 0.6112], ["O", 0.298, 0.5915, 0.8761], ["Zr", 0.1627, 0.95, 0.5556], ["Hf", 0.1303, 0.6387, 0.8987], ["O", 0.4738, 0.8722, 0.8931], ["Zr", 0.9312, 0.8707, 0.9082], ["O", 0.8394, 0.285, 0.7337], ["O", 0.2812, 0.1577, 0.7675], ["O", 0.1216, 0.6495, 0.7424], ["Hf", 0.6404, 0.3536, 0.6068], ["O", 0.882, 0.878, 0.9767], ["O", 0.3264, 0.7068, 0.7697], ["Zr", 0.1845, 0.3497, 0.9171], ["O", 0.4926, 0.5314, 0.7945], ["O", 0.4615, 0.4921, 0.5033], ["Zr", 0.9524, 0.6834, 0.7238], ["O", 0.1134, 0.3386, 0.7545], ["O", 0.3387, 0.3506, 0.9721], ["O", 0.9283, 0.847, 0.6962], ["O", 0.1305, 0.2651, 0.8511], ["O", 0.7133, 0.6364, 0.8287], ["O", 0.3133, 0.3589, 0.5931], ["O", 0.2619, 0.4545, 0.7994], ["Hf", 0.7664, 0.0909, 0.818], ["O", 0.7404, 0.4475, 0.5651], ["O", 0.8574, 0.3628, 0.4692], ["O", 0.4223, 0.0748, 0.8558], ["Hf", 0.5865, 0.2861, 0.7754], ["Hf", 0.3489, 0.1681, 0.6234], ["O", 0.7381, 0.5672, 0.9598], ["Zr", 0.6096, 0.638, 0.7704], ["O", 0.9742, 0.5511, 0.4977], ["Hf", 0.5544, 0.1193, 0.5263], ["O", 0.2741, 0.0135, 0.9451], ["O", 0.3731, 0.48, 0.7167], ["O", 0.7687, 0.6842, 0.6487], ["Hf", 0.381, 0.3593, 0.5331], ["O", 0.5115, 0.1736, 0.9443], ["Hf", 0.7951, 0.3824, 0.8346], ["O", 0.4216, 0.3034, 0.7969], ["O", 0.1516, 0.9135, 0.765], ["O", 0.1869, 0.5115, 0.9528], ["O", 0.074, 0.4618, 0.8867], ["O", 0.5453, 0.8368, 0.6277], ["O", 0.2385, 0.3612, 0.4914], ["O", 0.5784, 0.7746, 0.7164], ["Hf", 0.0453, 0.4865, 0.651], ["O", 0.2485, 0.767, 0.9248], ["O", 0.407, 0.5665, 0.9573], ["O", 0.7939, 0.8297, 0.4878], ["Hf", 0.4605, 0.9124, 0.8269], ["Zr", 0.09, 0.4387, 0.8189], ["Hf", 0.693, 0.6199, 0.8988], ["Zr", 0.9755, 0.9659, 0.7431], ["O", 0.9819, 0.9841, 0.5091], ["O", 0.9265, 0.4511, 0.8009], ["O", 0.6934, 0.0115, 0.5487], ["O", 0.8774, 0.2225, 0.8523], ["O", 0.8792, 0.969, 0.8531], ["O", 0.6391, 0.0096, 0.8539], ["O", 0.5755, 0.7297, 0.9487], ["Hf", 0.3031, 0.189, 0.8328], ["O", 0.5232, 0.5896, 0.879], ["O", 0.076, 0.81, 0.872], ["O", 0.6345, 0.6376, 0.4707], ["O", 0.7816, 0.9356, 0.7729], ["O", 0.8809, 0.3797, 0.9811], ["O", 0.6382, 0.0171, 0.6839], ["Hf", 0.3828, 0.4338, 0.6504], ["O", 0.4916, 0.977, 0.4964], ["O", 0.7595, 0.3664, 0.6575], ["O", 0.0288, 0.3105, 0.662], ["O", 0.2697, 0.8307, 0.6961], ["Hf", 0.6135, 0.9349, 0.741], ["Hf", 0.4169, 0.6987, 0.9153], ["Zr", 0.5571, 0.0279, 0.9113], ["O", 0.0101, 0.8899, 0.583], ["O", 0.481, 0.0734, 0.5891], ["Hf", 0.1725, 0.7559, 0.7973], ["O", 0.2278, 0.0992, 0.5823], ["O", 0.2633, 0.8478, 0.5928], ["O", 0.5429, 0.2904, 0.5533], ["Hf", 0.8065, 0.7861, 0.8134], ["O", 0.1088, 0.0744, 0.7109], ["O", 0.9297, 0.5088, 0.7041], ["Hf", 0.2897, 0.3357, 0.7437], ["Zr", 0.0075, 0.2314, 0.7156], ["O", 0.6948, 0.4312, 0.78], ["O", 0.6547, 0.1165, 0.764], ["O", 0.4864, 0.2859, 0.6377], ["Hf", 0.212, 0.9262, 0.8927], ["O", 0.7622, 0.4644, 0.8866], ["O", 0.96, 0.0968, 0.79], ["O", 0.0068, 0.7154, 0.9433], ["O", 0.4143, 0.8713, 0.9849], ["O", 0.6644, 0.1842, 0.4815], ["Hf", 0.2843, 0.6472, 0.7114], ["O", 0.884, 0.0874, 0.7024], ["O", 0.0476, 0.0124, 0.9088], ["Hf", 0.3983, 0.4771, 0.8425], ["O", 0.9715, 0.7942, 0.7838], ["O", 0.0773, 0.2486, 0.95], ["O", 0.7066, 0.9988, 0.9476], ["O", 0.3373, 0.3268, 0.8775]]}, "structure_after_r2scan": {"lattice_angstrom": [[11.229, 0.0, 0.0], [0.0, 11.229, 0.0], [0.0, 0.0, 31.008]], "sites_fractional": [["Ge", 0.0249, 0.0173, 0.4594], ["Ge", 0.2687, 0.1972, 0.4688], ["Ge", 0.9626, 0.4683, 0.454], ["Ge", 0.2802, 0.8146, 0.4535], ["Ge", 0.4562, 0.9479, 0.4442], ["Ge", 0.7507, 0.2629, 0.4492], ["Ge", 0.5205, 0.5295, 0.4562], ["Ge", 0.7267, 0.74, 0.45], ["Ge", 0.3707, 0.1215, 0.4047], ["Ge", 0.3654, 0.6329, 0.4148], ["Ge", 0.8755, 0.1213, 0.4113], ["Ge", 0.8691, 0.6213, 0.4061], ["Si", 0.1177, 0.3808, 0.409], ["Si", 0.1242, 0.883, 0.4079], ["Si", 0.6216, 0.3861, 0.4076], ["Si", 0.6197, 0.8725, 0.4025], ["Si", 0.2437, 0.9998, 0.3612], ["Si", 0.2484, 0.5011, 0.3666], ["Si", 0.7511, 0.9987, 0.3636], ["Si", 0.7468, 0.4987, 0.3615], ["Ge", 0.0026, 0.2482, 0.3646], ["Ge", 0.0018, 0.7509, 0.3639], ["Ge", 0.5012, 0.2546, 0.3635], ["Ge", 0.4941, 0.7438, 0.3621], ["Ge", 0.1264, 0.1236, 0.3169], ["Ge", 0.3736, 0.3764, 0.3169], ["Ge", 0.1264, 0.6236, 0.3169], ["Ge", 0.3736, 0.8764, 0.3169], ["Ge", 0.6264, 0.1236, 0.3169], ["Ge", 0.8736, 0.3764, 0.3169], ["Ge", 0.6264, 0.6236, 0.3169], ["Ge", 0.8736, 0.8764, 0.3169], ["Ge", 0.0014, 0.9986, 0.2706], ["Ge", 0.2486, 0.2514, 0.2706], ["Ge", 0.0014, 0.4986, 0.2706], ["Ge", 0.2486, 0.7514, 0.2706], ["Ge", 0.5014, 0.9986, 0.2706], ["Ge", 0.7486, 0.2514, 0.2706], ["Ge", 0.5014, 0.4986, 0.2706], ["Ge", 0.7486, 0.7514, 0.2706], ["Ge", 0.3736, 0.1236, 0.2253], ["Ge", 0.3736, 0.6236, 0.2253], ["Ge", 0.8736, 0.1236, 0.2253], ["Ge", 0.8736, 0.6236, 0.2253], ["Si", 0.1264, 0.3764, 0.2253], ["Si", 0.1264, 0.8764, 0.2253], ["Si", 0.6264, 0.3764, 0.2253], ["Si", 0.6264, 0.8764, 0.2253], ["Si", 0.2486, 0.9986, 0.1811], ["Si", 0.2486, 0.4986, 0.1811], ["Si", 0.7486, 0.9986, 0.1811], ["Si", 0.7486, 0.4986, 0.1811], ["Ge", 0.0014, 0.2514, 0.1811], ["Ge", 0.0014, 0.7514, 0.1811], ["Ge", 0.5014, 0.2514, 0.1811], ["Ge", 0.5014, 0.7514, 0.1811], ["Ge", 0.1264, 0.1236, 0.1358], ["Ge", 0.3736, 0.3764, 0.1358], ["Ge", 0.1264, 0.6236, 0.1358], ["Ge", 0.3736, 0.8764, 0.1358], ["Ge", 0.6264, 0.1236, 0.1358], ["Ge", 0.8736, 0.3764, 0.1358], ["Ge", 0.6264, 0.6236, 0.1358], ["Ge", 0.8736, 0.8764, 0.1358], ["Ge", 0.0046, 0.9986, 0.0858], ["Ge", 0.2473, 0.249, 0.089], ["Ge", 0.0094, 0.4953, 0.091], ["Ge", 0.2499, 0.7481, 0.0891], ["Ge", 0.5051, 0.9997, 0.089], ["Ge", 0.7467, 0.2477, 0.0853], ["Ge", 0.5068, 0.493, 0.0886], ["Ge", 0.7547, 0.7468, 0.0915], ["Ge", 0.3693, 0.1164, 0.0432], ["Ge", 0.3779, 0.6185, 0.0457], ["Ge", 0.8766, 0.1232, 0.0374], ["Ge", 0.8742, 0.6132, 0.0477], ["Si", 0.1447, 0.3915, 0.0446], ["Si", 0.1371, 0.8738, 0.0396], ["Si", 0.6249, 0.3753, 0.0367], ["Si", 0.6437, 0.879, 0.0473], ["Si", 0.2955, 0.9615, 0.9963], ["Si", 0.297, 0.4928, 0.9893], ["Si", 0.7688, 0.9721, 0.9963], ["Si", 0.7815, 0.4802, 0.9983], ["Ge", 0.9983, 0.283, 0.0032], ["Ge", 0.9833, 0.7559, 0.0029], ["Ge", 0.467, 0.2559, 0.9938], ["Ge", 0.5162, 0.755, 0.0069], ["O", 0.6057, 0.3047, 0.7161], ["O", 0.175, 0.0422, 0.8458], ["O", 0.9883, 0.5007, 0.596], ["Hf", 0.0081, 0.11, 0.856], ["Zr", 0.7234, 0.1752, 0.6943], ["O", 0.7993, 0.7609, 0.8855], ["O", 0.597, 0.8067, 0.8051], ["O", 0.6146, 0.5501, 0.7147], ["O", 0.4386, 0.9631, 0.768], ["O", 0.3985, 0.6604, 0.6628], ["O", 0.1441, 0.1068, 0.4814], ["Hf", 0.3638, 0.8378, 0.6451], ["O", 0.8462, 0.7142, 0.5699], ["O", 0.2252, 0.8481, 0.5055], ["Zr", 0.908, 0.7719, 0.6329], ["Zr", 0.8703, 0.5415, 0.5536], ["Zr", 0.2635, 0.9977, 0.7299], ["O", 0.7847, 0.6758, 0.7593], ["Zr", 0.5936, 0.6631, 0.663], ["O", 0.6929, 0.1624, 0.628], ["O", 0.2955, 0.8347, 0.8429], ["O", 0.0248, 0.666, 0.6647], ["O", 0.1023, 0.6184, 0.8364], ["O", 0.6642, 0.2554, 0.8308], ["Zr", 0.6384, 0.989, 0.6194], ["O", 0.3492, 0.0156, 0.6687], ["Hf", 0.8443, 0.8919, 0.5471], ["O", 0.5443, 0.4943, 0.6322], ["O", 0.2139, 0.5091, 0.6658], ["O", 0.2958, 0.2645, 0.6852], ["Zr", 0.7634, 0.4422, 0.714], ["O", 0.3846, 0.179, 0.5096], ["O", 0.7961, 0.9067, 0.6159], ["O", 0.2925, 0.5814, 0.8814], ["Zr", 0.1609, 0.9349, 0.5587], ["Hf", 0.1246, 0.636, 0.9027], ["O", 0.4783, 0.8654, 0.8968], ["Zr", 0.9235, 0.8711, 0.9111], ["O", 0.837, 0.2837, 0.7361], ["O", 0.2667, 0.1451, 0.7709], ["O", 0.1229, 0.6444, 0.7465], ["Hf", 0.6381, 0.3436, 0.61], ["O", 0.8772, 0.8779, 0.9806], ["O", 0.3333, 0.6901, 0.775], ["Zr", 0.1828, 0.3483, 0.9205], ["O", 0.5093, 0.4883, 0.7993], ["O", 0.46, 0.4827, 0.5053], ["Zr", 0.9497, 0.6779, 0.7287], ["O", 0.1085, 0.3313, 0.7596], ["O", 0.3354, 0.3495, 0.9758], ["O", 0.923, 0.839, 0.7], ["O", 0.1283, 0.2608, 0.8553], ["O", 0.7146, 0.6243, 0.8323], ["O", 0.3134, 0.3533, 0.5951], ["O", 0.2618, 0.4508, 0.8025], ["Hf", 0.7581, 0.0963, 0.8183], ["O", 0.7386, 0.4378, 0.5688], ["O", 0.8557, 0.363, 0.4742], ["O", 0.4045, 0.0615, 0.8623], ["Hf", 0.5781, 0.3083, 0.7779], ["Hf", 0.349, 0.1542, 0.6255], ["O", 0.7451, 0.5719, 0.9616], ["Zr", 0.6084, 0.6253, 0.7748], ["O", 0.9784, 0.5484, 0.5015], ["Hf", 0.5584, 0.1098, 0.5298], ["O", 0.2674, 0.0104, 0.9482], ["O", 0.3722, 0.4676, 0.7209], ["O", 0.7702, 0.6657, 0.6555], ["Hf", 0.3804, 0.3505, 0.535], ["O", 0.5071, 0.1726, 0.947], ["Hf", 0.7908, 0.3893, 0.8372], ["O", 0.4109, 0.2837, 0.7979], ["O", 0.1484, 0.9046, 0.7676], ["O", 0.1795, 0.5093, 0.9567], ["O", 0.0698, 0.4587, 0.8902], ["O", 0.5427, 0.828, 0.6321], ["O", 0.247, 0.3439, 0.4868], ["O", 0.5759, 0.7691, 0.7206], ["Hf", 0.044, 0.4821, 0.6549], ["O", 0.2435, 0.765, 0.9276], ["O", 0.3982, 0.5645, 0.9613], ["O", 0.7899, 0.8199, 0.4921], ["Hf", 0.4573, 0.9033, 0.8308], ["Zr", 0.0895, 0.4354, 0.8226], ["Hf", 0.6863, 0.6173, 0.9016], ["Zr", 0.9699, 0.9601, 0.7461], ["O", 0.9821, 0.9702, 0.5121], ["O", 0.9276, 0.4607, 0.8072], ["O", 0.6954, 0.0031, 0.5532], ["O", 0.872, 0.2277, 0.8534], ["O", 0.868, 0.9739, 0.858], ["O", 0.6276, 0.0171, 0.8545], ["O", 0.568, 0.7211, 0.9532], ["Hf", 0.2951, 0.1789, 0.8356], ["O", 0.5162, 0.5929, 0.8796], ["O", 0.0676, 0.808, 0.8766], ["O", 0.6333, 0.6306, 0.4745], ["O", 0.7735, 0.9327, 0.777], ["O", 0.8811, 0.382, 0.9848], ["O", 0.6339, 0.0087, 0.6878], ["Hf", 0.382, 0.4209, 0.654], ["O", 0.5017, 0.9708, 0.4968], ["O", 0.7614, 0.3557, 0.6588], ["O", 0.0303, 0.307, 0.6665], ["O", 0.2727, 0.8199, 0.7011], ["Hf", 0.6075, 0.9305, 0.7447], ["Hf", 0.4101, 0.6937, 0.9185], ["Zr", 0.5509, 0.0273, 0.9131], ["O", 0.0076, 0.8743, 0.5864], ["O", 0.4814, 0.0616, 0.5925], ["Hf", 0.175, 0.7486, 0.7996], ["O", 0.2253, 0.0834, 0.5859], ["O", 0.2584, 0.8326, 0.5971], ["O", 0.5385, 0.2824, 0.5566], ["Hf", 0.7999, 0.7813, 0.8163], ["O", 0.1015, 0.0657, 0.7136], ["O", 0.9314, 0.5036, 0.7088], ["Hf", 0.2838, 0.3243, 0.7469], ["Zr", 0.0028, 0.2259, 0.7194], ["O", 0.7082, 0.438, 0.7794], ["O", 0.65, 0.1211, 0.7646], ["O", 0.4837, 0.2738, 0.641], ["Hf", 0.2036, 0.9245, 0.8955], ["O", 0.7411, 0.4555, 0.891], ["O", 0.953, 0.0919, 0.7931], ["O", 0.002, 0.7148, 0.9473], ["O", 0.4075, 0.8701, 0.9891], ["O", 0.6656, 0.1849, 0.4866], ["Hf", 0.2859, 0.6361, 0.7154], ["O", 0.8774, 0.0825, 0.707], ["O", 0.0405, 0.0116, 0.9127], ["Hf", 0.3924, 0.4691, 0.8464], ["O", 0.9658, 0.7896, 0.7875], ["O", 0.0751, 0.2485, 0.9534], ["O", 0.7005, 0.9971, 0.9506], ["O", 0.3365, 0.3216, 0.88]]}, "definitions": "The barrier for holes is the channel's valence edge less the insulator's, and that for electrons is the insulator's conduction edge less the channel's. By our own rule, the glass's valence edge passes over one filled level for every 20 anions, which in oxides usually puts it 0.2 to 0.7 eV under the highest, and with nitrogen can put it further. Its conduction edge passes over up to as many empty levels that are spread over fewer than ten atoms.", "run_times": ["r²SCAN and HSE06 on the channel's crystal in our DFT code (8 atoms): 227 s on 16 vCPUs (AMD EPYC).", "melt, quench and vibrations of the glass with PET-MAD, 6 runs (99 atoms): 1,323 to 3,395 s each on 4 vCPUs (AMD EPYC, Intel Xeon).", "r²SCAN relaxation of the glass in our DFT code, 6 runs (99 atoms): 97 to 280 s each on 16 vCPUs (AMD EPYC, Intel Xeon).", "levels of the glass in our DFT code, once with HSE06 and twice with dielectric-dependent PBE0, 6 runs (99 atoms): 339 to 911 s each on 16 vCPUs (AMD EPYC, Intel Xeon).", "melt and quench of the insulator on the channel with PET-MAD, 10 runs (224 atoms): 622 to 1,335 s each on 16 vCPUs (AMD EPYC, Intel Xeon).", "r²SCAN relaxation of the stack in our DFT code, 10 runs (224 atoms): 238 to 698 s each on 16 vCPUs (AMD EPYC, Intel Xeon)."]}